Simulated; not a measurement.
{"formula": "KNaPaCl6", "space_group": "P-31c", "property": "band gap", "method": {"name": "HSE06, without phonons or spin–orbit coupling", "program": "dft", "known_error": "We have no test on such magnets, and in our tests on four magnetic dioxides of actinides HSE06 missed the measured gap by 0.3 eV on average."}, "notes": ["Spin–orbit coupling, which is left out, splits a partly filled f shell, and may change this gap markedly.", "The remaining notes are on the crystal's structure and ground state.", "Few compounds of Pa have been made, so a missing competing phase is likelier than usual.", "A partly filled 5f shell has several states in r²SCAN, and a calculation can end in one that is up to 0.1 eV per atom above the lowest, with another gap and another ranking of the magnetic orders.", "r²SCAN puts the filled 5f levels of protactinium too high and the empty ones too low, so the real gap may be much wider than r²SCAN's, as it was by 1.5 to 2 eV in our tests of three dioxides.", "r²SCAN+rVV10 can choose the wrong magnetic order, or give one to a crystal that really has none."], "caution": "The crystal's structure or ground state is in some doubt; see the notes after the results.", "structure": {"cell": {"a": 7.067, "c": 12.899}, "sites": [["K", "2b", 0, 0, 0], ["Na", "2c", "1/3", "2/3", 0.25], ["Pa", "2d", "2/3", "1/3", 0.25], ["Cl", "12i", 0.0134, 0.3703, 0.6329]], "relaxed_in": "r²SCAN+rVV10", "starting_structure": "a calculated one from the Alexandria database"}, "values": {"band_gap_eV": 3.48, "gap_type": "direct", "valence_top_at": "M", "conduction_bottom_at": "M", "least_direct_gap_eV": 3.48, "band_gap_with_spin_orbit_eV": null}, "ground_state": {"method": "r²SCAN+rVV10", "program": "dft", "energy_above_hull_meV_per_atom": 6, "band_gap_eV": 1.37, "band_gap_with_spin_orbit_eV": 1.09, "magnetic_order": "ferromagnetic", "kind_of_order_is_decided_in_this_method": false}, "notes_on_the_results": {"notes": ["Both edges belong to the majority spin.", "The valence bands are as high at Γ, to within 0.01 eV.", "HSE06 with spin–orbit coupling isn't set up here for magnets. The change that the coupling makes in r²SCAN+rVV10 would leave a gap of 3.20 eV, but what it does to this partly filled shell there needn't hold in HSE06.", "The remaining notes are on the crystal's structure and ground state.", "The ground state's moments on protactinium are the spins alone, without the orbital moments that spin–orbit coupling brings. The real moments on protactinium, and their order, may be quite different, or they may vanish.", "The magnetic order is undecided, since the lowest states are too close to rank with confidence. The spins lie 7.1 Å or more apart and hardly couple, so they would be paramagnetic at all but the lowest temperatures."]}, "run_times": {"this_property": ["HSE06 single point with band energies (18 atoms, 18 k-points, bands at 4 k-points, spin-polarised): 3.2 min on 16 vCPUs (AMD EPYC).", "HSE06 single point with band energies (18 atoms, 18 k-points, bands at 4 k-points, spin-polarised): 2.3 min on 32 vCPUs (Intel Xeon).", "PBEsol+U single point, 2 runs (18 atoms, 2×2×2 k-mesh, spin-polarised): 16 to 18 s each on 4 vCPUs (Intel Xeon).", "PBEsol+U search for the lowest filling of the orbitals (18 atoms, 2×2×2 k-mesh, spin-polarised, light settings): 57 s on 4 vCPUs (Intel Xeon).", "Together these used 2.2 vCPU-hours."]}}